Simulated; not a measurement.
{"formula": "KAuCl2", "space_group": "R-3m", "property": "band gap", "method": {"name": "HSE06, without phonons or spin–orbit coupling, but for the values that name the coupling", "program": "dft"}, "notes": ["The change that spin–orbit coupling makes to the gap is from HSE06 made self-consistent with it.", "Coordinates of k are in the reciprocal axes of the conventional cell."], "structure": {"cell": {"a": 5.804, "c": 10.701}, "sites": [["K", "3a", 0, 0, 0], ["Au", "3b", 0, 0, 0.5], ["Cl", "6c", 0, 0, 0.286]], "relaxed_in": "r²SCAN+rVV10", "starting_structure": "a calculated one from the Alexandria database"}, "values": {"band_gap_eV": 4.09, "gap_type": "indirect", "valence_top_at": "zone-boundary point k = (0.5, 0, 0.5)", "conduction_bottom_at": "Γ", "least_direct_gap_eV": 4.77, "least_direct_gap_at": "Γ", "band_gap_with_spin_orbit_eV": 3.98, "least_direct_gap_with_spin_orbit_eV": 4.54}, "ground_state": {"method": "r²SCAN+rVV10", "program": "dft", "energy_above_hull_meV_per_atom": 79, "band_gap_eV": 3.18, "band_gap_with_spin_orbit_eV": 3.04, "magnetic_order": "none"}, "notes_on_the_results": {"notes": ["The remaining notes are on the crystal's structure and ground state.", "The crystal's relaxation began in space group C2/m with 4 atoms in the primitive cell, and ended within 0.03 Å of the higher symmetry of space group R-3m."], "on_the_method": {"known_error": "In our tests on ten ionic halides to which it gave 4 to 6 eV, HSE06 was 1.1 to 2.6 eV narrower than the measured band gap."}}, "run_times": {"this_property": ["HSE06 single point with band energies, 2 runs (4 atoms, bands at 2 k-points): 7 s (36 k-points) and 9 s (48 k-points) on 16 vCPUs (Intel Xeon).", "HSE06+SOC single point with band energies (4 atoms, 36 k-points, bands at 2 k-points): 48 s on 16 vCPUs (Intel Xeon).", "Together these used 17 vCPU-minutes."]}}